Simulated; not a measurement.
{"material": "amorphous In₅₁Sn₄₉ oxide", "family": "amorphous oxide semiconductors", "design": {"base": "In", "second": "Sn", "second_percent": 49, "third": null, "third_percent": 0, "fourth": null, "fourth_percent": 0}, "nominal_atomic_percent": {"In": 18.58, "O": 63.57, "Sn": 17.85}, "method": "One cell of this glass, which learned potentials quenched from the melt and DFT then relaxed. One cell's values scatter about the glass's. Springs kept the hot anions from pairing. So fast a quench leaves more disorder than a real glass has, and the composition may really crystallise or unmix. VASP then calculated the cells in r²SCAN+rVV10 at one k-point, without spin. A cell counts as relaxed if no force is over 0.15 eV/Å. A learned potential proposes how the ions follow a strain or a field, and directions in which it slides are pinned. That can leave one cell's modulus a fifth too high. The moduli are Voigt's averages, an upper bound. Neighbours are counted within 1.32 times the cation's usual distance to its three nearest anions, and their means are over the cations. The mean bond length averages each kind of bond's median. The formation energy is from the elements' crystals and molecules, whose runs had their own cutoff and k-meshes, with no correction. The electrons' responses are plain r²SCAN's. ε∞ is from our DFT code, by perturbation theory on a 3×3×3 mesh, with the cells as VASP had relaxed them. The ions' part of κ is VASP's, with Born charges from a finite field at one k-point. The spectrum is VASP's, of independent electrons on a 3×3×3 mesh, with the empty bands raised by HSE06's shift. Tauc's line is fitted where α is 30,000 to 200,000 per cm, and no gap is given where it ends well below the cells' lowest transitions. The index is at 633 nm, from our DFT code's ε∞, with that spectrum's dispersion.", "check_against_measurements": {"summary": "Against measurements on dense films and bulk glasses of oxides and oxynitrides, this method's mean error, and its root-mean-square error in a change, were: density 1% low and 5% (45 cases); Young's modulus 18% low and 21% (29 cases); index 1% high and 3% (34 cases); dielectric constant κ 3% low and 37% (76 cases); Tauc gap 13% low and 23% (31 cases, and 1 with no value). Over amorphous materials of all sorts, they were 1% high and 2% for 50 bond lengths, and 1% high and 13% for 53 coordination numbers. No formation energy or thermal conductivity was compared. Those cases had ε∞ from VASP's finite field at one k-point, so the index and κ with our DFT code's ε∞ haven't been compared with measurements.", "properties": {"density": {"bar": "met", "least_change_taken_as_resolved": "12%"}, "Young's modulus": {"bar": "missed, with an error in a change of 21% (23% among films), against a bar of 11% and 64% for predicting no change", "least_change_taken_as_resolved": "26%"}, "refractive index": {"bar": "missed, with an error in a change of 4.1% among films, against a bar of 3.5% and 19% for predicting no change", "least_change_taken_as_resolved": "7%"}, "dielectric constant κ": {"bar": "missed, with an error in a change of 37% (45% among films), against a bar of 15% and 90% for predicting no change", "least_change_taken_as_resolved": "57%"}, "mean bond length": {"bar": "missed, with an error in a change of 2.7% among films, against a bar of 2% and 22% for predicting no change", "least_change_taken_as_resolved": "4%"}, "mean coordination number": {"bar": "missed, with an error in a change of 13% (15% among films), against a bar of 10% and 69% for predicting no change", "least_change_taken_as_resolved": "17%"}}}, "atoms_in_the_cell": {"In": 18, "O": 61, "Sn": 17}, "density_g_per_cm3": 6.804, "youngs_modulus_gpa": 123.345, "mean_coordination": 5.714, "mean_bond_length_angstrom": 2.11, "formation_energy_ev_per_atom": -1.765, "static_dielectric_constant": 16.656, "refractive_index": 2.205, "bulk_modulus_gpa": 125.602, "shear_modulus_gpa": 46.15, "electronic_dielectric_constant": 4.529, "hse06_gap_between_levels_at_gamma_ev": 1.866, "failures": [], "structure_from_the_learned_potential": {"cubic_cell_side_angstrom": 10.737, "positions_angstrom": {"In": [[2.98, 5.163, 0.271], [4.455, 4.62, 3.548], [6.269, 10.05, 0.142], [10.114, 6.168, 6.385], [7.58, 5.036, 8.773], [5.336, 7.206, 9.644], [0.915, 10.43, 8.496], [8.079, 1.873, 9.079], [10.508, 2.774, 6.776], [5.598, 10.381, 7.866], [9.079, 4.014, 1.216], [4.455, 7.871, 2.418], [6.063, 4.316, 0.908], [2.644, 4.838, 7.731], [10.59, 6.892, 9.799], [8.109, 0.575, 5.656], [8.216, 8.599, 7.73], [8.182, 4.582, 4.393]], "O": [[10.465, 10.538, 1.866], [4.452, 0.917, 3.775], [2.037, 3.901, 9.554], [1.38, 8.727, 6.507], [5.49, 0.619, 1.529], [10.0, 2.896, 8.844], [4.302, 6.566, 4.305], [1.558, 3.724, 6.401], [7.928, 8.731, 0.539], [4.546, 3.867, 10.383], [0.992, 6.402, 8.032], [3.376, 6.672, 6.582], [0.882, 6.25, 4.876], [4.223, 3.418, 7.748], [9.169, 9.132, 5.863], [10.444, 0.637, 7.006], [9.217, 4.282, 6.238], [2.909, 9.676, 1.783], [0.997, 9.047, 4.066], [2.78, 1.804, 0.397], [0.017, 2.782, 1.152], [9.246, 7.855, 2.859], [8.346, 6.567, 5.194], [6.735, 6.089, 10.612], [1.806, 1.446, 3.013], [9.862, 8.995, 8.982], [7.113, 2.381, 4.935], [2.34, 4.245, 3.263], [9.245, 5.938, 0.316], [3.776, 8.953, 4.338], [8.396, 2.201, 2.498], [3.989, 3.25, 5.075], [3.411, 6.445, 9.267], [4.441, 5.746, 1.682], [2.068, 9.058, 9.431], [1.086, 5.644, 0.838], [0.1, 8.349, 0.552], [8.008, 0.484, 10.579], [2.058, 0.729, 5.596], [7.467, 5.107, 2.355], [5.501, 3.115, 2.528], [8.945, 6.557, 8.182], [9.901, 4.724, 3.051], [7.097, 10.401, 4.061], [9.712, 0.386, 4.328], [2.136, 7.257, 2.736], [6.469, 8.853, 8.93], [6.552, 8.389, 5.988], [6.541, 7.728, 2.909], [0.082, 2.668, 4.54], [3.915, 9.406, 7.122], [5.186, 1.003, 6.371], [5.969, 6.152, 7.86], [10.727, 0.561, 10.094], [7.06, 3.193, 7.759], [6.101, 4.821, 5.29], [2.082, 1.482, 8.623], [7.691, 3.554, 10.401], [5.263, 0.881, 9.476], [7.68, 0.217, 7.623], [4.941, 8.482, 0.487]], "Sn": [[7.926, 8.388, 4.301], [5.618, 3.032, 6.318], [0.9, 5.574, 2.855], [1.076, 9.005, 2.102], [2.085, 2.712, 4.667], [10.379, 1.599, 2.834], [3.846, 10.61, 5.39], [5.527, 6.668, 5.983], [6.502, 1.434, 3.115], [2.368, 7.599, 4.842], [0.299, 10.199, 5.48], [3.465, 0.825, 1.99], [0.849, 2.353, 10.106], [7.949, 6.987, 1.525], [2.58, 7.912, 7.994], [9.515, 9.895, 0.131], [3.824, 2.274, 9.403]]}}, "structure_relaxed_by_dft": {"cubic_cell_side_angstrom": 10.729, "positions_angstrom": {"In": [[2.972, 5.157, 0.274], [4.449, 4.615, 3.534], [6.262, 10.036, 0.128], [10.106, 6.188, 6.381], [7.586, 5.03, 8.757], [5.331, 7.192, 9.636], [0.909, 10.429, 8.488], [8.079, 1.867, 9.073], [10.504, 2.787, 6.777], [5.612, 10.356, 7.836], [9.07, 4.008, 1.216], [4.45, 7.864, 2.409], [6.058, 4.312, 0.896], [2.641, 4.838, 7.731], [10.59, 6.873, 9.8], [8.113, 0.598, 5.651], [8.218, 8.594, 7.736], [8.166, 4.576, 4.397]], "O": [[10.456, 10.533, 1.864], [4.445, 0.919, 3.775], [1.998, 3.925, 9.547], [1.367, 8.711, 6.512], [5.486, 0.602, 1.527], [9.994, 2.904, 8.845], [4.295, 6.555, 4.295], [1.563, 3.727, 6.393], [7.925, 8.722, 0.538], [4.528, 3.841, 10.386], [0.99, 6.406, 8.026], [3.377, 6.672, 6.577], [0.876, 6.25, 4.868], [4.221, 3.412, 7.748], [9.182, 9.106, 5.865], [10.417, 0.652, 7.003], [9.212, 4.296, 6.246], [2.894, 9.67, 1.779], [1.019, 9.05, 4.069], [2.776, 1.799, 0.393], [0.021, 2.782, 1.157], [9.26, 7.85, 2.858], [8.337, 6.564, 5.184], [6.733, 6.076, 10.59], [1.807, 1.449, 3.015], [9.861, 9.002, 8.972], [7.109, 2.388, 4.927], [2.326, 4.246, 3.257], [9.244, 5.928, 0.324], [3.788, 8.94, 4.342], [8.387, 2.191, 2.49], [3.988, 3.249, 5.067], [3.403, 6.438, 9.262], [4.441, 5.742, 1.67], [2.073, 9.061, 9.436], [1.077, 5.648, 0.835], [0.099, 8.338, 0.547], [7.999, 0.478, 10.567], [2.045, 0.725, 5.599], [7.452, 5.103, 2.355], [5.494, 3.106, 2.518], [8.944, 6.557, 8.182], [9.884, 4.718, 3.059], [7.104, 10.395, 4.055], [9.708, 0.375, 4.322], [2.138, 7.249, 2.727], [6.466, 8.838, 8.928], [6.542, 8.396, 5.988], [6.54, 7.729, 2.908], [0.074, 2.667, 4.543], [3.906, 9.397, 7.122], [5.181, 1.004, 6.363], [5.968, 6.146, 7.85], [10.722, 0.569, 10.091], [7.053, 3.186, 7.756], [6.098, 4.823, 5.295], [2.084, 1.483, 8.606], [7.687, 3.54, 10.39], [5.262, 0.86, 9.456], [7.682, 0.212, 7.613], [4.935, 8.471, 0.486]], "Sn": [[7.926, 8.389, 4.297], [5.612, 3.031, 6.315], [0.884, 5.576, 2.851], [1.062, 8.991, 2.106], [2.083, 2.713, 4.666], [10.373, 1.598, 2.836], [3.833, 10.604, 5.386], [5.523, 6.668, 5.974], [6.5, 1.431, 3.103], [2.372, 7.589, 4.839], [0.291, 10.18, 5.491], [3.462, 0.823, 1.988], [0.854, 2.358, 10.103], [7.948, 6.981, 1.525], [2.575, 7.911, 7.995], [9.511, 9.89, 0.128], [3.829, 2.251, 9.391]]}}, "run_times": ["melt and quench on the learned potential PET-MAD-S 1.6, 3 runs (96 to 99 atoms): 2,203 to 3,297 s each on 16 vCPUs (AMD EPYC, Intel Xeon).", "melt and quench on the learned potential PET-MAD-S 1.6, 2 runs (96 atoms): 10,281 to 11,883 s each on 4 vCPUs (AMD EPYC).", "r²SCAN response to a field in our DFT code, 4 runs (96 to 99 atoms): 30 to 33 s each on one H100."]}